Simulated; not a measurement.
{"material": "amorphous Ga₄₅In₃₆Sn₁₁Zn₈ oxide", "nominal_atomic_percent": {"Ga": 17.89, "In": 14.31, "O": 60.24, "Sn": 4.37, "Zn": 3.18}, "how_its_cells_were_made": "The learned potential PET-MAD-S 1.6 cooled 6 melts of about 99 atoms (starting temperature 3200 to 4000 K) at 69 to 87 K/ps, with its pressure corrected to DFT's, to 45% of their starting temperature, and then to 300 K in a few ps. VASP, in r²SCAN+rVV10 without spin, then relaxed each glass's atoms and volume at 0 K. Springs kept the hot anions from pairing. So fast a quench leaves more disorder than a real glass has, and the composition may really crystallise or unmix.", "cell": "Number 2 of 6. One cell's values scatter about the glass's.", "atoms_in_the_cell": {"Ga": 18, "In": 14, "O": 61, "Sn": 5, "Zn": 3}, "structure": {"method": "A learned potential's quench, last relaxed in r²SCAN+rVV10 by our DFT code.", "cubic_cell_side_angstrom": 10.713, "positions_angstrom": {"Ga": [[10.02, 4.01, 6.87], [10.51, 6.54, 9.25], [5.74, 2.87, 5.9], [1.26, 1.59, 9.65], [0.5, 7.11, 2.15], [0.3, 6.66, 5.66], [4.83, 3.59, 3.14], [5.18, 6.22, 3.92], [2.58, 6.91, 0.28], [9.51, 0.39, 0.92], [5.17, 5.38, 7.04], [7.63, 5.79, 5.55], [7.82, 8.23, 10.68], [5.55, 2.48, 8.76], [0.54, 0.17, 6.73], [10.21, 4.36, 3.71], [6.65, 0.06, 10.0], [5.07, 8.69, 1.77]], "In": [[10.41, 4.13, 0.56], [7.92, 6.48, 2.28], [5.35, 5.73, 0.26], [8.09, 0.7, 6.74], [7.6, 5.05, 9.05], [9.99, 9.34, 3.88], [2.85, 8.78, 4.72], [6.24, 9.01, 4.78], [2.35, 4.62, 5.3], [7.32, 3.11, 1.14], [3.69, 0.11, 7.55], [2.68, 4.38, 8.98], [0.84, 1.62, 3.51], [2.23, 7.79, 7.63]], "O": [[3.8, 2.65, 9.52], [8.71, 3.45, 10.38], [7.46, 6.3, 0.11], [6.5, 8.92, 9.53], [3.78, 2.79, 1.85], [8.21, 10.09, 0.19], [4.98, 1.69, 7.13], [10.68, 0.39, 4.99], [0.7, 3.27, 4.77], [9.64, 2.27, 7.24], [1.71, 1.03, 7.94], [7.03, 6.98, 4.24], [6.33, 3.85, 7.57], [9.58, 5.05, 8.43], [3.88, 8.83, 8.28], [4.85, 0.4, 9.43], [1.33, 8.62, 3.29], [3.99, 10.12, 1.37], [2.17, 0.85, 0.36], [0.08, 10.69, 2.17], [4.32, 7.53, 0.53], [7.28, 1.31, 8.69], [10.49, 6.15, 0.35], [5.04, 7.14, 6.24], [7.2, 1.85, 5.33], [8.92, 4.6, 2.36], [7.07, 9.25, 6.83], [0.8, 5.05, 6.64], [1.88, 9.6, 6.51], [1.84, 6.48, 9.23], [0.33, 5.99, 3.89], [4.34, 2.6, 4.68], [7.68, 6.63, 7.21], [6.85, 8.29, 1.67], [5.49, 6.2, 8.74], [9.09, 7.87, 9.32], [3.7, 5.03, 3.79], [5.97, 4.83, 5.3], [0.71, 3.36, 2.2], [2.49, 0.34, 3.4], [10.29, 1.05, 10.13], [3.38, 5.09, 0.07], [8.69, 1.58, 2.12], [0.12, 7.45, 7.55], [9.53, 7.88, 2.35], [8.11, 10.16, 4.41], [1.43, 8.42, 0.58], [3.52, 4.57, 7.08], [9.04, 4.65, 5.35], [6.51, 2.84, 3.0], [5.73, 10.56, 3.33], [2.01, 6.15, 1.87], [5.83, 5.33, 2.34], [4.6, 8.0, 3.53], [4.4, 9.99, 5.58], [6.18, 1.26, 0.72], [9.64, 10.2, 7.41], [6.16, 3.86, 10.22], [9.59, 7.87, 5.4], [1.01, 3.41, 9.72], [2.2, 6.99, 5.67]], "Sn": [[1.97, 9.96, 1.7], [8.96, 8.29, 7.32], [4.15, 1.35, 0.43], [7.29, 1.04, 3.44], [5.69, 8.07, 7.94]], "Zn": [[4.2, 0.74, 4.19], [2.49, 4.3, 1.73], [9.08, 2.1, 9.07]]}}, "density": {"method": "The volume that VASP's r²SCAN+rVV10 gave after the learned potential's quench.", "known_error": "It was 4% from the measured density (root mean square) in 45 oxide glasses and dense films.", "g_per_cm3": 6.25}, "thermal_conductivity": {"method": "Calculated by the harmonic theory of Allen and Feldman, in r²SCAN+rVV10 without spin, by our plane-wave PAW DFT code. That relaxed the cell's atoms again at its volume, to 0.003 eV/Å, and found its force constants by perturbation theory, at 500 eV and Γ. They were interpolated to 4×4×4 wavevectors, with the long-ranged forces of the Born charges. A mode's diffusivity sums its couplings to the others by the heat flux, and we gave that sum's delta function a Gaussian's standard deviation of 1.1 meV, which is four spacings of the lower half of the modes. The modes have Bose–Einstein statistics, and the structure is frozen at every temperature. Anharmonicity, the long free paths of sound waves, any electrons' heat and a film's interfaces are left out.", "known_error": "It usually reads low, and it failed its check on films. For about 55 bulk oxide glasses at room temperature, it gave a median 0.8 of the measured value, and 0.65 to 1.1 for eight in ten. About a quarter of those were measured as diffusivities, which we multiplied by our own heat capacities. For 19 oxide and nitride films the median was 0.8 too, but that range was 0.5 to 1.6, and it predicted the changes between one laboratory's films no better than assuming none. In–Zn and In–Ga–Zn oxides read 0.45 to 0.75, and no oxide of Hf or Zr could be checked. Other temperatures are nearly unchecked, and the cold values can be much lower still, as Si₃N₄'s was at 100 K.", "at_300_k_w_per_m_k": 0.83, "along_x_y_and_z_at_300_k_w_per_m_k": [0.84, 0.831, 0.82], "by_temperature_w_per_m_k": {"100 K": 0.444, "150 K": 0.597, "200 K": 0.704, "250 K": 0.778, "300 K": 0.83, "400 K": 0.894, "500 K": 0.929, "600 K": 0.949}}, "dielectric_response": {"method": "Perturbation theory in r²SCAN+rVV10 by our DFT code, on a shifted 2×2×2 mesh, with the ions' part from the harmonic modes at Γ. One soft mode can dominate that part in a cell.", "known_error": "These weren't themselves checked against measurements. In 356 oxide cells both constants were a median 2% above those of a method in VASP, whose static constant erred by about 25% against measured oxides. That one was 1.6 to 1.8 times too high for five of nine films with much La or Zr, and only 0.4 to 0.6 of the four highest measured constants, those of Nb₂O₅, SrTa₂O₆, LaLuO₃ and a bismuth borate.", "electronic_dielectric_constant": 4.15, "static_dielectric_constant": 14.9, "mean_born_charges_e": {"Ga": 3.03, "In": 3.31, "O": -2.08, "Sn": 3.96, "Zn": 2.1}}, "run_times": ["r²SCAN+rVV10 relaxation, perturbation theory with a field and Allen–Feldman sums in our DFT code (101 atoms): 640 s on 16 vCPUs (AMD EPYC)."]}